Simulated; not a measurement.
{"series": "Capture at the levels of Si_Hf–Y_Hf in monoclinic HfO₂", "what_changes": "the charge", "about": "These values are gathered from the members' own records, and the series may have further members that aren't given here. A pair of members is compared in the methods that have both. The methods disagree on it if two put it in opposite orders, each by more than any stated margin, and it's otherwise too close to tell if one is within that margin. Signs are counted likewise. A percentage is null where the mean size is within the margin. Agreement between methods doesn't show that they're right.", "quantities": [{"quantity": "the level above the valence band, in eV", "methods_and_checks": ["DFT, in supercells of 120 to 224 sites, with the screened hybrid HSE06, r²SCAN with 1/ε∞ of exact exchange (DD-r²SCAN), the middle-range hybrid HISS and plain r²SCAN. Each has its own band edges and its own curves, along the line between the two charges' minima. A small v is a vacancy. HSE06's levels passed their lab check, missing 55 measured ones, mostly in Si, Ge and GaN, by 0.13 eV on average (10% of the gap), while HISS's and r²SCAN's failed it. HSE06's differences within a host missed by 0.14 eV, nearly their own mean size, its only three in oxides were about 0.4 eV too shallow, and no gate oxide or silicon nitride was checked."], "members": [{"member": "(+2/+1)", "note": "Its own record has further notes. The search for starts, in HSE06 or r²SCAN, met a state well under its own lowest Si_Hf–Y_Hf(+2), at this charge or another, in which the host had rearranged further or another defect had formed. That state wasn't taken as a start. The search for starts, in HSE06 or r²SCAN, met a state well under its own lowest Si_Hf–Y_Hf(+1), at this charge or another, in which the host had rearranged further or another defect had formed. That state wasn't taken as a start.", "HSE06": 0.25, "DD-r²SCAN": 0.74, "HISS": 0.74}, {"member": "(+1/0)", "note": "Its own record has further notes. The search for starts, in HSE06 or r²SCAN, met a state well under its own lowest Si_Hf–Y_Hf(+1), at this charge or another, in which the host had rearranged further or another defect had formed. That state wasn't taken as a start. The search for starts, in HSE06 or r²SCAN, met a state well under its own lowest Si_Hf–Y_Hf(0), at this charge or another, in which the host had rearranged further or another defect had formed. That state wasn't taken as a start.", "HSE06": 0.36, "DD-r²SCAN": 0.87, "HISS": 0.89}, {"member": "(-1/-2)", "note": "Its own record has further notes.", "HSE06": 5.1, "DD-r²SCAN": 5.53, "HISS": 5.78, "r²SCAN": 4.22}, {"member": "(-2/-3)", "note": "Its own record has further notes.", "HSE06": 5.24, "DD-r²SCAN": 5.89, "HISS": 6.04, "r²SCAN": 4.56}], "agreement": {"margin": 0.03, "all methods": {"on_each_member's_sign": {"agree": 4, "disagree": 0}, "on_each_pair's_order": {"agree": 6, "disagree": 0}}, "DD-r²SCAN against HSE06": {"on_each_member's_sign": {"agree": 4, "disagree": 0}, "on_each_pair's_order": {"agree": 6, "disagree": 0}, "mean_difference": 0.52, "mean_absolute_difference_as_percent_of_the_mean_size": 19.0, "mean_absolute_difference_in_changes_between_members_as_percent_of_their_mean_size": 3.5}, "HISS against HSE06": {"on_each_member's_sign": {"agree": 4, "disagree": 0}, "on_each_pair's_order": {"agree": 6, "disagree": 0}, "mean_difference": 0.625, "mean_absolute_difference_as_percent_of_the_mean_size": 22.8, "mean_absolute_difference_in_changes_between_members_as_percent_of_their_mean_size": 5.5}, "r²SCAN against HSE06": {"on_each_member's_sign": {"disagree": 0}, "on_each_pair's_order": {"disagree": 0}, "mean_difference": -0.78, "mean_absolute_difference_as_percent_of_the_mean_size": 15.1, "mean_absolute_difference_in_changes_between_members_as_percent_of_their_mean_size": 142.9}}}, {"quantity": "the mean of the two charges' relaxation energies, in eV", "methods_and_checks": ["DFT, in supercells of 120 to 224 sites, with the screened hybrid HSE06, r²SCAN with 1/ε∞ of exact exchange (DD-r²SCAN), the middle-range hybrid HISS and plain r²SCAN. Each has its own band edges and its own curves, along the line between the two charges' minima. A small v is a vacancy. These missed their lab check: 20 in HSE06, mostly in GaN, were too large by 0.17 eV on average (53% of their mean), as an offset and not a factor, though changes within a host were good to 28%."], "members": [{"member": "(+2/+1)", "note": "Its own record has further notes. HSE06's and DD-r²SCAN's rest on an extended curve.", "HSE06": 0.98, "DD-r²SCAN": 1.12, "HISS": 1.25}, {"member": "(+1/0)", "note": "Its own record has further notes. HSE06's and DD-r²SCAN's rest on an extended curve.", "HSE06": 0.97, "DD-r²SCAN": 1.12, "HISS": 1.25}, {"member": "(-1/-2)", "note": "Its own record has further notes. HSE06's, DD-r²SCAN's, HISS's and r²SCAN's rest on an extended curve.", "HSE06": 2.13, "DD-r²SCAN": 2.29, "HISS": 2.41, "r²SCAN": 1.9}, {"member": "(-2/-3)", "note": "Its own record has further notes.", "HSE06": 1.15, "DD-r²SCAN": 1.21, "HISS": 1.28, "r²SCAN": 0.99}], "agreement": {"margin": 0.03, "all methods": {"on_each_member's_sign": {"agree": 4, "disagree": 0}, "on_each_pair's_order": {"disagree": 0}}, "DD-r²SCAN against HSE06": {"on_each_member's_sign": {"agree": 4, "disagree": 0}, "on_each_pair's_order": {"agree": 5, "disagree": 0}, "mean_difference": 0.128, "mean_absolute_difference_as_percent_of_the_mean_size": 9.8, "mean_absolute_difference_in_changes_between_members_as_percent_of_their_mean_size": 8.5}, "HISS against HSE06": {"on_each_member's_sign": {"agree": 4, "disagree": 0}, "on_each_pair's_order": {"disagree": 0}, "mean_absolute_difference_as_percent_of_the_mean_size": 18.4, "mean_absolute_difference_in_changes_between_members_as_percent_of_their_mean_size": 12.6}, "r²SCAN against HSE06": {"on_each_member's_sign": {"disagree": 0}, "on_each_pair's_order": {"disagree": 0}, "mean_difference": -0.195, "mean_absolute_difference_as_percent_of_the_mean_size": 11.9, "mean_absolute_difference_in_changes_between_members_as_percent_of_their_mean_size": 7.1}}}, {"quantity": "the classical barrier to capturing an electron, in eV, where the level is in the gap and the curves give one under 2.5", "methods_and_checks": ["DFT, in supercells of 120 to 224 sites, with the screened hybrid HSE06, r²SCAN with 1/ε∞ of exact exchange (DD-r²SCAN), the middle-range hybrid HISS and plain r²SCAN. Each has its own band edges and its own curves, along the line between the two charges' minima. A small v is a vacancy. These missed their lab check: half of 16 in HSE06 were 0.12 to 2.3 eV where the measured activation energy is under 0.09, so a high one doesn't show that the real capture is slow."], "members": [{"member": "(+2/+1)", "note": "Its own record has further notes. HSE06's is over 2.5."}, {"member": "(+1/0)", "note": "Its own record has further notes. HSE06's is over 2.5. In HSE06 the carrier moves to other atoms on the way to the conduction band, and the curves follow it."}, {"member": "(-1/-2)", "note": "Its own record has further notes. HSE06's, DD-r²SCAN's, HISS's and r²SCAN's rest on an extended curve."}, {"member": "(-2/-3)", "note": "Its own record has further notes.", "HSE06": 0.09, "DD-r²SCAN": 0.05}]}, {"quantity": "the classical barrier to capturing a hole, in eV, where the level is in the gap and the curves give one under 2.5", "methods_and_checks": ["DFT, in supercells of 120 to 224 sites, with the screened hybrid HSE06, r²SCAN with 1/ε∞ of exact exchange (DD-r²SCAN), the middle-range hybrid HISS and plain r²SCAN. Each has its own band edges and its own curves, along the line between the two charges' minima. A small v is a vacancy. These missed their lab check: half of 16 in HSE06 were 0.12 to 2.3 eV where the measured activation energy is under 0.09, so a high one doesn't show that the real capture is slow."], "members": [{"member": "(+2/+1)", "note": "Its own record has further notes. DD-r²SCAN's rests on an extended curve.", "DD-r²SCAN": 0.03, "HISS": 0.05}, {"member": "(+1/0)", "note": "Its own record has further notes. DD-r²SCAN's rests on an extended curve.", "HSE06": 0.09, "DD-r²SCAN": 0.01, "HISS": 0.02}, {"member": "(-1/-2)", "note": "Its own record has further notes. HSE06's is not found, as the level stops moving."}, {"member": "(-2/-3)", "note": "Its own record has further notes. HSE06's is over 2.5."}]}]}